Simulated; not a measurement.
{"formula": "Cu2ZnGeSe4", "space_group": "I-42m", "property": "relaxed structure and ground state", "method": {"name": "SCAN", "program": "VASP 6.6.1", "in_general": "The crystal is relaxed with density functional theory in VASP, a plane-wave PAW code, using SCAN, a meta-GGA functional, with spin. DFT starts from a learned potential's guess (PET-MAD or PET-OMat) where that lies near the starting structure, and from the starting structure too where the guess goes far. A few collinear magnetic orders are tried wherever a moment survives, and the relaxation keeps the starting symmetry unless such an order lowers it. All this is at 0 K, for perfectly ordered crystals, without zero-point energy, spin–orbit coupling, a Hubbard U or long-range dispersion forces. VASP gives the energies, forces and stresses, and our own optimiser moves the atoms and the cell, with the stress corrected for the finite cutoff."}, "structure": {"cell": {"a": 5.569, "c": 11.164}, "sites": [["Cu", "4d", 0, 0.5, 0.25], ["Zn", "2a", 0, 0, 0], ["Ge", "2b", 0, 0, 0.5], ["Se", "8i", 0.2462, 0.2462, 0.3701]], "relaxed_in": "SCAN", "starting_structure": "a calculated one from the Materials Project", "before_relaxation": {"space_group": "I-42m", "cell": {"a": 5.653, "c": 11.291}, "sites": [["Cu", "4d", 0, 0.5, 0.25], ["Zn", "2a", 0, 0, 0], ["Ge", "2b", 0, 0, 0.5], ["Se", "8i", 0.2456, 0.2456, 0.3699]]}}, "values": {"volume_Å3_per_atom": 21.64, "density_g_per_cm3": 5.57, "formation_energy_eV_per_atom": -0.389, "band_gap_eV": 0.0, "magnetic_order": "none"}, "notes_on_the_results": {"notes": ["Relaxed Cu₂ZnGeSe₄: space group I-42m, 8 atoms in the primitive cell, 21.64 Å³ per atom, 5.57 g/cm³", "Neighbours: Cu has 4 Se at 2.38 Å [CuSe₄ tetrahedron]. Zn has 4 Se at 2.47 Å [ZnSe₄ tetrahedron]. Ge has 4 Se at 2.42 Å [GeSe₄ tetrahedron]. Se has 2 Cu at 2.38 Å, 1 Ge at 2.42 Å and 1 Zn at 2.47 Å. The shortest Cu–Cu distance is 3.94 Å, Zn–Ge 3.94 Å, Cu–Zn 3.94 Å and Cu–Ge 3.94 Å.", "Formation energy: −0.389 eV per atom, from fcc Cu (space group Fm-3m), hcp Zn (space group P6_3/mmc), Ge (space group Fd-3m) and trigonal Se (space group P3_121).", "Magnetism: no moments. No lower state came from starting with parallel spins.", "Band gap (SCAN): none, or under 0.05 eV, as the valence and conduction bands touch or nearly do. The density of states at the Fermi level, averaged over about 0.1 eV, is under 0.02 per eV per atom."]}, "run_times": {"this_calculation": ["VASP, SCAN single point, 4 runs (8 atoms): from 75 s (147 k-points, light settings) to 3.6 min (245 k-points) on 4 vCPUs, summing to 10 min.", "The learned potential PET-OMat, finite-difference Hessian to precondition DFT's relaxation (8 atoms): 14 s on 4 vCPUs (AMD EPYC).", "VASP, SCAN relaxation (8 atoms, 147 k-points, 3 steps): 3.9 min on 16 vCPUs (AMD EPYC).", "VASP, SCAN single point with band energies (8 atoms, 245 k-points, bands at 278 k-points): 11 min on 16 vCPUs (AMD EPYC).", "Together these used 4.7 vCPU-hours."]}}